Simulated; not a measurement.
{"formula": "CsCePo2", "space_group": "R-3m", "property": "refractive index and optical absorption", "method": {"name": "r²SCAN+rVV10 by independent particles, moved to HSE06's gap, without excitons, local fields, phonons or spin–orbit coupling", "program": "dft", "known_error": "We have no test on magnets, and in our tests on 54 other crystals with direct gaps over 1.2 eV, it missed the refractive index measured below the gap by 3% on average."}, "notes": ["Spin–orbit coupling, which is left out, splits a partly filled f shell, and may change the gap and this spectrum markedly.", "The onsets share the error of HSE06's gap. We have no test on such magnets, and in our tests on 44 magnetic insulators of 3d metals HSE06 missed the measured gap by 0.7 eV on average.", "The remaining notes are on the crystal's structure and ground state.", "Nearly all the compounds of Po from which the hull is built are copies of like elements' compounds, so a missing competing phase is likelier than usual.", "r²SCAN leaves the 4f electron of trivalent Ce at the Fermi level, which can make an insulator a metal. A partly filled 4f shell has several states in r²SCAN, and a calculation can end in one that is up to 0.1 eV per atom above the lowest.", "r²SCAN+rVV10 can choose the wrong magnetic order, or give one to a crystal that really has none."], "caution": "Some of these results are doubtful; see the notes after them.", "structure": {"cell": {"a": 4.779, "c": 27.061}, "sites": [["Cs", "3a", 0, 0, 0], ["Ce", "3b", 0, 0, 0.5], ["Po", "6c", 0, 0, 0.2332]], "relaxed_in": "r²SCAN+rVV10", "starting_structure": "a guess, made by putting other elements into another crystal's structure, with its cell estimated from like compounds, by learned potentials and a fit to DFT's volumes"}, "values": {"refractive_index_at_long_wavelengths": 2.42, "electronic_permittivity": 5.84, "refractive_index_at_589_nm": 2.64, "refractive_index_at_589_nm_by_polarisation": {"across c": 2.7, "along c": 2.5}, "birefringence_at_long_wavelengths": 0.122, "birefringence_at_589_nm": 0.204, "abbe_number": null, "onset_of_direct_absorption_at_1_per_μm_eV": 2.83, "onset_above_band_gap_eV": 0.89, "onset_of_direct_absorption_at_10_per_μm_eV": 3.27, "direct_absorption_at_589_nm_per_μm": 0.24, "efficiency_of_an_ideal_solar_cell_0.5_μm_thick_by_direct_absorption_percent": 8.1}, "ground_state": {"method": "r²SCAN+rVV10", "program": "dft", "energy_above_hull_meV_per_atom": 0, "magnetic_order": "antiferromagnetic", "kind_of_order_is_decided_in_this_method": false}, "notes_on_the_results": {"notes": ["Every transition is moved up by 1.05 eV, which makes the least direct gap 2.07 eV, as in HSE06. The band gap in HSE06 is 1.95 eV, and without phonons nothing is absorbed between the two.", "The transition across r²SCAN+rVV10's least direct gap is forbidden or nearly so: its Kane energy 2|p|²/m is under 0.01 eV. The first transition at that point whose mean Kane energy is 1 eV or more lies 2.73 eV higher.", "Direct absorption that is under 1 per μm, but can still matter in a thick piece, begins at the least direct gap of 2.07 eV.", "Some polarisation reaches 1 per μm at 2.81 eV, and at 2.94 eV all of them do, a spread of 0.14 eV. By axis, it is first reached at 2.82 eV across c and 2.94 eV along c.", "Up to 9 eV, the mean ε₂, smoothed by 0.1 eV, has peaks of 9.9 at 3.9 eV and 10 at 6.3 eV.", "Light of 589 nm lies above the direct gap, so the index there is the real part of a complex one, which we haven't tested and which can change fast with the wavelength. The mean index rises by 0.2114 from 656 to 486 nm, for an Abbe number of 7.8, which doesn't count, since the crystal absorbs at or near those wavelengths.", "Sunlight (AM1.5G) offers 15.8 mA/cm² above the band gap of 1.95 eV, of which a film 500 nm thick on a mirror, with no reflection at its front, absorbs 5.4 by direct transitions. With only the radiative loss of a perfect absorber with that gap, a film's efficiency would be 8.1%. That is as uncertain as the absorption near the edge.", "The shift exceeds the gap that it corrects, so the strength of the absorption near the edge is uncertain. Where that absorption is strong, the index is uncertain too, even at long wavelengths. In a magnet one shift for all transitions is crude, and those within an ion's own shell, which colour many such crystals, are missing. With Po, spin–orbit coupling could lower the edge by anything from almost nothing to about 1.2 eV, and no value from this spectrum is corrected for that. If p, d or f levels of Po form a band edge, spin–orbit coupling mixes them, which can brighten a weak or forbidden transition, though not one that parity forbids, and can shrink the spread between polarisations. r²SCAN+rVV10 misplaces the f levels of Ce, so the transitions from or to them are unreliable.", "The order of its spins splits polarisations that the given structure makes alike, so the spread of the onsets is unsure, and the birefringence may owe something to that order.", "The remaining notes are on the crystal's structure and ground state.", "Three compounds that might be among its lowest competing phases, Cs₃Ce₁₁Po₁₈ (structure by analogy, space group C2/m, with 32 atoms in its primitive cell), CsCe₃Po₅ (structure by analogy, space group Pnma, with 36 atoms in its primitive cell) and Ce₁₀Po₁₉ (structure by analogy, space group P4_2/n, with 58 atoms in its primitive cell), went uncalculated, so the energy above the hull may be too low.", "The magnetic order is undecided, since the states that were compared may fill their orbitals differently.", "Beside the open 4f shell of trivalent Ce, the gap in r²SCAN+rVV10 usually opens at the 4f levels, and one of this size was typically a third of HSE06's in our tests."]}, "run_times": {"this_property": ["HSE06 single point with band energies (8 atoms, 25 k-points, bands at 6 k-points, spin-polarised): 6.9 min on 16 vCPUs (Intel Xeon).", "r²SCAN+rVV10 single point with independent-particle optics, 2 runs (8 atoms, 120 k-points, spin-polarised): 6.9 min (1 k-point for the optics, 40 empty bands) and 19 min (83 empty bands, k·p interpolation between the k-points) on 16 vCPUs (Intel Xeon).", "Together these used 8.9 vCPU-hours."]}}